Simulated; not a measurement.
{"series": "Capture at the levels of Ca_Al–S_N in wurtzite AlN", "what_changes": "the charge", "about": "These values are gathered from the members' own records, and the series may have further members that aren't given here. A pair of members is compared in the methods that have both. The methods disagree on it if two put it in opposite orders, each by more than any stated margin, and it's otherwise too close to tell if one is within that margin. Signs are counted likewise. A percentage is null where the mean size is within the margin. Agreement between methods doesn't show that they're right.", "quantities": [{"quantity": "the level above the valence band, in eV", "methods_and_checks": ["DFT, in supercells of 120 to 224 sites, with the screened hybrid HSE06, r²SCAN with 1/ε∞ of exact exchange (DD-r²SCAN), the middle-range hybrid HISS and plain r²SCAN. Each has its own band edges and its own curves, along the line between the two charges' minima. A small v is a vacancy. HSE06's levels passed their lab check, missing 55 measured ones, mostly in Si, Ge and GaN, by 0.13 eV on average (10% of the gap), while HISS's and r²SCAN's failed it. HSE06's differences within a host missed by 0.14 eV, nearly their own mean size, its only three in oxides were about 0.4 eV too shallow, and no gate oxide or silicon nitride was checked."], "members": [{"member": "(+2/+1)", "note": "Its own record has further notes. It's outside the gap in r²SCAN.", "HSE06": 0.2, "DD-r²SCAN": 0.73, "HISS": 0.63, "r²SCAN": -0.2}, {"member": "(+1/0)", "note": "Its own record has further notes.", "HSE06": 0.76, "DD-r²SCAN": 1.3, "HISS": 1.19, "r²SCAN": 0.35}], "agreement": {"margin": 0.03, "all methods": {"on_each_member's_sign": {"agree": 1, "disagree": 1}, "on_each_pair's_order": {"agree": 1, "disagree": 0}}, "DD-r²SCAN against HSE06": {"on_each_member's_sign": {"agree": 2, "disagree": 0}, "on_each_pair's_order": {"agree": 1, "disagree": 0}, "mean_difference": 0.535, "mean_absolute_difference_as_percent_of_the_mean_size": 111.5, "mean_absolute_difference_in_changes_between_members_as_percent_of_their_mean_size": 1.8}, "HISS against HSE06": {"on_each_member's_sign": {"agree": 2, "disagree": 0}, "on_each_pair's_order": {"agree": 1, "disagree": 0}, "mean_difference": 0.43, "mean_absolute_difference_as_percent_of_the_mean_size": 89.6, "mean_absolute_difference_in_changes_between_members_as_percent_of_their_mean_size": 0.0}, "r²SCAN against HSE06": {"on_each_member's_sign": {"agree": 1, "disagree": 1}, "on_each_pair's_order": {"agree": 1, "disagree": 0}, "mean_difference": -0.405, "mean_absolute_difference_as_percent_of_the_mean_size": 84.4, "mean_absolute_difference_in_changes_between_members_as_percent_of_their_mean_size": 1.8}}}, {"quantity": "the mean of the two charges' relaxation energies, in eV", "methods_and_checks": ["DFT, in supercells of 120 to 224 sites, with the screened hybrid HSE06, r²SCAN with 1/ε∞ of exact exchange (DD-r²SCAN), the middle-range hybrid HISS and plain r²SCAN. Each has its own band edges and its own curves, along the line between the two charges' minima. A small v is a vacancy. These missed their lab check: 20 in HSE06, mostly in GaN, were too large by 0.17 eV on average (53% of their mean), as an offset and not a factor, though changes within a host were good to 28%."], "members": [{"member": "(+2/+1)", "note": "Its own record has further notes.", "HSE06": 0.65, "DD-r²SCAN": 0.82, "HISS": 0.9, "r²SCAN": 0.41}, {"member": "(+1/0)", "note": "Its own record has further notes.", "HSE06": 0.72, "DD-r²SCAN": 0.85, "HISS": 0.91, "r²SCAN": 0.51}], "agreement": {"margin": 0.03, "all methods": {"on_each_member's_sign": {"agree": 2, "disagree": 0}, "on_each_pair's_order": {"agree": 0, "disagree": 0, "too_close_to_tell": 1}}, "DD-r²SCAN against HSE06": {"on_each_member's_sign": {"agree": 2, "disagree": 0}, "on_each_pair's_order": {"agree": 0, "disagree": 0, "too_close_to_tell": 1}, "mean_difference": 0.15, "mean_absolute_difference_as_percent_of_the_mean_size": 21.9, "mean_absolute_difference_in_changes_between_members_as_percent_of_their_mean_size": 57.1}, "HISS against HSE06": {"on_each_member's_sign": {"agree": 2, "disagree": 0}, "on_each_pair's_order": {"agree": 0, "disagree": 0, "too_close_to_tell": 1}, "mean_difference": 0.22, "mean_absolute_difference_as_percent_of_the_mean_size": 32.1, "mean_absolute_difference_in_changes_between_members_as_percent_of_their_mean_size": 85.7}, "r²SCAN against HSE06": {"on_each_member's_sign": {"agree": 2, "disagree": 0}, "on_each_pair's_order": {"agree": 1, "disagree": 0}, "mean_difference": -0.225, "mean_absolute_difference_as_percent_of_the_mean_size": 32.8, "mean_absolute_difference_in_changes_between_members_as_percent_of_their_mean_size": 42.9}}}, {"quantity": "the classical barrier to capturing a hole, in eV, where the level is in the gap and the curves give one under 2.5", "methods_and_checks": ["DFT, in supercells of 120 to 224 sites, with the screened hybrid HSE06, r²SCAN with 1/ε∞ of exact exchange (DD-r²SCAN), the middle-range hybrid HISS and plain r²SCAN. Each has its own band edges and its own curves, along the line between the two charges' minima. A small v is a vacancy. These missed their lab check: half of 16 in HSE06 were 0.12 to 2.3 eV where the measured activation energy is under 0.09, so a high one doesn't show that the real capture is slow."], "members": [{"member": "(+2/+1)", "note": "Its own record has further notes. DD-r²SCAN's rests on an extended curve.", "HSE06": 0.09, "DD-r²SCAN": 0.0, "HISS": 0.02}, {"member": "(+1/0)", "note": "Its own record has further notes. HSE06's, DD-r²SCAN's and HISS's rest on an extended curve.", "HSE06": 0.0, "DD-r²SCAN": 0.1, "HISS": 0.03, "r²SCAN": 0.0}], "agreement": {"margin": 0.03, "all methods": {"on_each_member's_sign": {"agree": 0, "disagree": 0, "too_close_to_tell": 2}, "on_each_pair's_order": {"agree": 0, "disagree": 1}}, "DD-r²SCAN against HSE06": {"on_each_member's_sign": {"agree": 0, "disagree": 0, "too_close_to_tell": 2}, "on_each_pair's_order": {"agree": 0, "disagree": 1}, "mean_difference": 0.005, "mean_absolute_difference_as_percent_of_the_mean_size": 211.1, "mean_absolute_difference_in_changes_between_members_as_percent_of_their_mean_size": 211.1}, "HISS against HSE06": {"on_each_member's_sign": {"agree": 0, "disagree": 0, "too_close_to_tell": 2}, "on_each_pair's_order": {"agree": 0, "disagree": 0, "too_close_to_tell": 1}, "mean_difference": -0.02, "mean_absolute_difference_as_percent_of_the_mean_size": 111.1, "mean_absolute_difference_in_changes_between_members_as_percent_of_their_mean_size": 111.1}}}]}